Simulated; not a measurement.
{"material": "TaCr₂ on InP(001)", "family": "metallic compounds on III–V and II–VI semiconductors", "design": {"semiconductor": "InP", "face": "(001)", "contact": "TaCr2"}, "name": "TaCr₂ on InP(001)", "semiconductor": "InP", "semiconductor_face": "(001)", "contact": "TaCr2", "contact_structure": "relaxed from COD 1527318", "contact_space_group": "P6_3/mmc", "spin": "none, so any magnetic order is left out", "terminating_element": null, "segregated_element": null, "method": "Periodic cells of alternating semiconductor and contact, each with two interfaces and its own orientation of the contact, which takes the strain. The learned potential PET-MAD chose each cell's endings and arrangement. Our DFT code then relaxed all but the semiconductor's middle in r²SCAN (PAW, 480 eV). A barrier joins r²SCAN's Fermi level to the bulk's HSE06 band edges through the electrostatic potential in that middle, with spin–orbit coupling in the valence edge. It and the interface energy are means of the cell's two interfaces. The interface energy is against the bulk semiconductor and the strained contact, whose strain energy is the learned potential's, at the chemical potentials given, which are in the middle of any range that is left free, and against the pure element for any added atoms. That with no reservoir has each cell at the potentials that favour it least, of those that the two crystals allow. A relaxation has settled once its forces are under 0.12 eV/Å and the next step promises under 0.03 eV, or once they are under 0.35 eV/Å and two steps have gained under 0.03 eV.", "check_against_measurements": {"summary": "This method failed its comparison with measurements on such contacts. Against 47 published barriers of cleanly laid contacts on III–V crystals, nearly all pure metals and two on an antimony-covered face, it was 0.30 eV off (root mean square), and 0.19 eV too low on average. The difference between two contacts on one crystal was 0.22 eV off, which is worse than the 0.17 eV of predicting none, though the difference between two semiconductors under one metal did beat that. These compounds, the ordered alloys and interface energies are unchecked. So these values are this method's, and aren't known to be a real contact's.", "properties": {}}, "notes": ["with one cell, the barrier is that of the arrangement found, and another search could give a different one", "every interface is clean and at 0 K; the search lets the outer 3 to 4 Å of each crystal mix, which for a reactive metal can take up most or all of the contact, as that may be only 11 Å thick", "the search is short and can miss the lowest arrangement, and the barriers have no image lowering or band bending", "the k-mesh is shifted to leave out the zone's centre, so states at a band's very edge aren't sampled; a negative barrier means that the Fermi level lies in the band, and its size is rough", "VASP supplied the band edges' small steps from the k-mesh to the true extrema, and the spin–orbit shift"], "caution": "Some of these results are doubtful; see the notes after them.", "electron_barrier_eV": 0.51, "hole_barrier_eV": 0.83, "hse06_band_gap_eV": 1.34, "interface_energy_J_per_m2": 0.59, "interface_energy_with_no_reservoir_J_per_m2": 0.86, "values_are": "means over the cells", "cells_without_a_result": 0, "barrier_standard_error_eV": 0.19, "barrier_standard_error_is": "from the difference between a cell's two interfaces", "chemical_potentials_against_the_elements_eV": {"In": -0.38, "P": -0.38, "Ta": -0.16, "Cr": -0.08}, "cells": [{"contact_face": "(0001)", "contact_strains_percent": [2.9, -1.0], "area_angstrom2": 104.6, "formula": "Cr58In48P56Ta32", "electron_barrier_eV": 0.51, "hole_barrier_eV": 0.83, "interface_energy_J_per_m2": 0.59, "rough_electron_barriers_at_the_semiconductors_upper_and_lower_faces_from_the_field_in_its_middle_eV": [0.31, 0.7], "k_mesh": [4, 2, 1], "largest_force_eV_per_angstrom": 0.063, "relaxation_settled": true, "thickest_mixed_layer_angstrom": 0.4, "contact_atoms": 90, "contact_atoms_over_3.6_angstrom_from_the_semiconductors": 47, "structure_from_the_learned_potential": {"lattice_angstrom": [[-8.349, 0.0, 0.0], [-4.174, -12.523, 0.0], [-2.701, -0.657, 37.292]], "species": ["Cr", "Cr", "Cr", "Cr", "Cr", "Cr", "Cr", "Cr", "Cr", "Cr", "Cr", "Cr", "Cr", "Cr", "Cr", "Ta", "Ta", "Ta", "Ta", "Ta", "P", "P", "P", "P", "P", "P", "Cr", "Cr", "Ta", "Cr", "P", "In", "In", "In", "In", "In", "In", "P", "P", "P", "P", "P", "P", "In", "In", "In", "In", "In", "In", "P", "P", "P", "P", "P", "P", "In", "In", "In", "In", "In", "In", "P", "P", "P", "P", "P", "P", "In", "In", "In", "In", "In", "In", "P", "P", "P", "P", "P", "P", "In", "In", "In", "In", "In", "In", "P", "P", "P", "P", "P", "P", "In", "In", "In", "In", "In", "In", "P", "P", "P", "P", "P", "P", "In", "In", "In", "In", "In", "In", "P", "P", "P", "P", "P", "P", "In", "In", "In", "In", "In", "In", "Ta", "P", "P", "P", "P", "P", "P", "P", "Ta", "Ta", "Ta", "Ta", "Ta", "Cr", "Cr", "Cr", "Cr", "Cr", "Cr", "Cr", "Cr", "Cr", "Cr", "Cr", "Cr", "Cr", "Cr", "Cr", "Ta", "Ta", "Ta", "Ta", "Ta", "Cr", "Cr", "Cr", "Cr", "Cr", "Ta", "Ta", "Ta", "Ta", "Ta", "Cr", "Cr", "Cr", "Cr", "Cr", "Cr", "Cr", "Cr", "Cr", "Cr", "Cr", "Cr", "Cr", "Cr", "Cr", "Ta", "Ta", "Ta", "Ta", "Ta", "Cr", "Cr", "Cr", "Cr", "Cr", "Ta", "Ta", "Ta", "Ta", "Ta"], "cartesian_positions_angstrom": [[-7.856, -8.869, -14.895], [-7.784, -3.734, -14.871], [-3.663, -3.715, -14.867], [-11.959, -11.306, -14.856], [-5.715, -2.518, -14.841], [-9.914, -10.093, -14.842], [-7.772, -11.334, -14.831], [-7.77, -1.268, -14.819], [-3.618, -1.263, -14.828], [-1.53, -0.025, -14.763], [-3.627, -8.864, -14.715], [-5.792, -7.56, -14.643], [-3.586, -6.24, -14.608], [-9.927, -5.034, -14.57], [-7.859, -6.346, -14.549], [-5.634, -0.038, -13.349], [-5.704, -10.0, -13.293], [-5.668, -5.09, -13.242], [-10.002, -7.773, -13.214], [-1.566, -2.458, -13.214], [-3.03, -0.038, -12.879], [-8.228, -4.689, -12.826], [-7.475, -8.039, -12.812], [-11.116, -10.404, -12.827], [-4.301, -7.604, -12.778], [-3.212, -4.502, -12.79], [-4.318, -12.334, -12.734], [-8.484, -10.236, -12.706], [-6.965, -2.496, -12.615], [-4.276, -2.344, -12.602], [-8.596, -1.45, -11.176], [-10.228, -6.375, -10.556], [-6.06, -6.212, -10.519], [-6.49, -10.494, -10.476], [-9.697, -10.442, -10.281], [-2.597, -2.186, -10.242], [-5.651, -1.975, -10.125], [-6.254, -8.315, -8.975], [-2.098, -4.34, -8.904], [-10.429, -8.393, -8.891], [-6.229, -4.173, -8.85], [-2.238, 0.012, -8.839], [-10.388, -12.427, -8.783], [-8.327, -8.275, -7.418], [-8.35, -4.146, -7.425], [-4.19, -8.405, -7.434], [-4.163, -4.27, -7.358], [-4.195, 0.049, -7.229], [-0.068, -0.004, -7.467], [-8.344, -6.222, -5.905], [-8.356, -2.069, -5.928], [-4.172, -6.34, -5.89], [-4.168, -2.134, -5.897], [-8.343, -10.343, -5.868], [-4.185, -10.467, -5.919], [-6.262, -10.436, -4.428], [-6.262, -6.262, -4.428], [-10.436, -10.436, -4.428], [-2.087, -6.262, -4.428], [-2.087, -2.087, -4.428], [-6.262, -2.087, -4.428], [-6.262, -8.349, -2.952], [-6.262, -4.174, -2.952], [-10.436, -8.349, -2.952], [-2.087, -4.174, -2.952], [-6.262, -12.524, -2.952], [-10.436, -12.524, -2.952], [0.0, 0.0, -1.476], [-4.174, -8.349, -1.476], [-4.174, 0.0, -1.476], [-8.349, -8.349, -1.476], [-8.349, -4.174, -1.476], [-4.174, -4.174, -1.476], [-4.174, -10.436, 0.0], [-4.174, -6.262, 0.0], [-8.349, -10.436, 0.0], [-8.349, -6.262, 0.0], [-8.349, -2.087, 0.0], [-4.174, -2.087, 0.0], [-6.262, -2.087, 1.476], [-10.436, -10.436, 1.476], [-2.087, -2.087, 1.476], [-6.262, -10.436, 1.476], [-6.262, -6.262, 1.476], [-2.087, -6.262, 1.476], [-10.436, -12.524, 2.952], [-10.436, -8.349, 2.952], [-6.262, -12.524, 2.952], [-6.262, -8.349, 2.952], [-6.262, -4.174, 2.952], [-2.087, -4.174, 2.952], [-4.174, -4.174, 4.428], [-4.174, 0.0, 4.428], [-8.349, -4.174, 4.428], [0.0, 0.0, 4.428], [-4.174, -8.349, 4.428], [-8.349, -8.349, 4.428], [-4.179, -2.09, 5.917], [-8.352, -10.441, 5.914], [-8.335, -2.081, 5.913], [-4.141, -10.437, 5.894], [-4.185, -6.268, 5.921], [-8.383, -6.261, 5.913], [-2.11, -6.224, 7.422], [-2.081, -2.095, 7.372], [-6.292, -6.256, 7.369], [-6.26, -2.116, 7.41], [-10.434, -10.482, 7.409], [-6.229, -10.342, 7.327], [-6.148, -12.448, 8.772], [-6.317, -4.209, 8.874], [-10.486, -8.379, 8.863], [-2.093, -4.129, 8.924], [-6.34, -8.318, 8.905], [-6.148, -0.06, 8.972], [-8.084, -11.951, 10.321], [-4.24, -3.816, 10.367], [-8.445, -8.912, 10.368], [-4.227, -8.306, 10.386], [-8.33, -0.186, 10.369], [-8.352, -4.649, 10.465], [-5.579, -0.798, 12.324], [-5.812, -10.361, 12.682], [-7.043, -2.888, 12.691], [-11.004, -11.1, 12.676], [-2.906, -1.038, 12.68], [-5.836, -5.988, 12.723], [-9.526, -8.127, 12.724], [-2.69, -5.385, 12.72], [-8.416, -10.603, 13.038], [-8.444, -5.759, 13.162], [-4.287, -3.281, 13.188], [-8.482, -0.656, 13.18], [-4.355, -8.153, 13.227], [-10.52, -9.459, 14.481], [-6.363, -11.946, 14.482], [-4.254, -10.706, 14.496], [-6.352, -4.45, 14.534], [-4.269, -5.705, 14.564], [-8.461, -3.182, 14.572], [-10.544, -6.943, 14.567], [-4.242, -0.683, 14.583], [-2.138, -2.034, 14.627], [-8.378, -8.206, 14.672], [-6.377, -9.406, 14.665], [-6.39, -6.985, 14.697], [-2.087, -4.37, 14.668], [-6.316, -1.916, 14.682], [-10.445, -12.024, 14.686], [-8.434, -10.712, 16.075], [-8.433, -5.689, 16.127], [-8.437, -0.674, 16.1], [-4.236, -8.207, 16.116], [-4.259, -3.214, 16.126], [-7.029, -8.202, 16.677], [-2.86, -5.722, 16.58], [-7.031, -3.2, 16.572], [-2.859, -0.679, 16.549], [-11.207, -10.693, 16.528], [-5.624, -5.699, 17.091], [-1.454, -3.193, 17.087], [-5.626, -0.69, 17.085], [-5.627, -10.71, 17.036], [-9.813, -8.205, 17.073], [-9.798, -5.713, 18.593], [-5.608, -3.209, 18.571], [-1.447, -0.68, 18.532], [-9.784, -10.691, 18.549], [-5.612, -8.197, 18.613], [-7.737, -4.489, 18.572], [-3.561, -1.969, 18.561], [-11.903, -11.959, 18.542], [-7.744, -9.462, 18.595], [-3.563, -6.968, 18.615], [-7.738, -6.936, 18.625], [-3.562, -4.452, 18.585], [-7.728, -1.93, 18.548], [-7.731, -11.928, 18.545], [-3.565, -9.421, 18.559], [-5.626, -5.708, 20.12], [-1.462, -3.209, 20.025], [-5.609, -0.688, 20.043], [-5.635, -10.693, 20.036], [-9.815, -8.194, 20.112], [-7.036, -8.199, 20.662], [-2.865, -5.72, 20.642], [-7.033, -3.195, 20.514], [-2.848, -0.693, 20.519], [-11.206, -10.715, 20.504], [-8.443, -5.733, 21.083], [-4.242, -3.195, 21.049], [-8.419, -0.694, 20.967], [-8.413, -10.7, 21.036], [-4.281, -8.19, 21.107]]}, "structure_relaxed_in_r2scan": {"lattice_angstrom": [[-8.349, 0.0, 0.0], [-4.174, -12.523, 0.0], [-2.675, -0.657, 37.236]], "species": ["Cr", "Cr", "Cr", "Cr", "Cr", "Cr", "Cr", "Cr", "Cr", "Cr", "Cr", "Cr", "Cr", "Cr", "Cr", "Ta", "Ta", "Ta", "Ta", "Ta", "P", "P", "P", "P", "P", "P", "Cr", "Cr", "Ta", "Cr", "P", "In", "In", "In", "In", "In", "In", "P", "P", "P", "P", "P", "P", "In", "In", "In", "In", "In", "In", "P", "P", "P", "P", "P", "P", "In", "In", "In", "In", "In", "In", "P", "P", "P", "P", "P", "P", "In", "In", "In", "In", "In", "In", "P", "P", "P", "P", "P", "P", "In", "In", "In", "In", "In", "In", "P", "P", "P", "P", "P", "P", "In", "In", "In", "In", "In", "In", "P", "P", "P", "P", "P", "P", "In", "In", "In", "In", "In", "In", "P", "P", "P", "P", "P", "P", "In", "In", "In", "In", "In", "In", "Ta", "P", "P", "P", "P", "P", "P", "P", "Ta", "Ta", "Ta", "Ta", "Ta", "Cr", "Cr", "Cr", "Cr", "Cr", "Cr", "Cr", "Cr", "Cr", "Cr", "Cr", "Cr", "Cr", "Cr", "Cr", "Ta", "Ta", "Ta", "Ta", "Ta", "Cr", "Cr", "Cr", "Cr", "Cr", "Ta", "Ta", "Ta", "Ta", "Ta", "Cr", "Cr", "Cr", "Cr", "Cr", "Cr", "Cr", "Cr", "Cr", "Cr", "Cr", "Cr", "Cr", "Cr", "Cr", "Ta", "Ta", "Ta", "Ta", "Ta", "Cr", "Cr", "Cr", "Cr", "Cr", "Ta", "Ta", "Ta", "Ta", "Ta"], "cartesian_positions_angstrom": [[-7.87, -8.845, -14.888], [-7.819, -3.756, -14.861], [-3.673, -3.741, -14.832], [-11.995, -11.286, -14.799], [-5.746, -2.517, -14.808], [-9.941, -10.072, -14.832], [-7.818, -11.301, -14.772], [-7.789, -1.257, -14.796], [-3.658, -1.279, -14.778], [-1.504, -0.012, -14.71], [-3.672, -8.838, -14.758], [-5.835, -7.526, -14.65], [-3.618, -6.258, -14.563], [-9.972, -5.044, -14.572], [-7.875, -6.328, -14.508], [-5.664, -0.006, -13.357], [-5.745, -9.985, -13.255], [-5.721, -5.083, -13.225], [-10.035, -7.818, -13.202], [-1.577, -2.472, -13.177], [-3.04, -0.034, -12.825], [-8.27, -4.678, -12.779], [-7.524, -8.049, -12.764], [-11.106, -10.336, -12.767], [-4.333, -7.65, -12.738], [-3.277, -4.508, -12.711], [-4.358, -12.314, -12.731], [-8.466, -10.263, -12.759], [-7.008, -2.455, -12.651], [-4.239, -2.314, -12.648], [-8.594, -1.444, -11.148], [-10.262, -6.33, -10.603], [-6.046, -6.254, -10.517], [-6.338, -10.503, -10.476], [-9.625, -10.457, -10.257], [-2.592, -2.158, -10.239], [-5.657, -2.01, -10.16], [-6.238, -8.334, -8.964], [-2.094, -4.318, -8.916], [-10.388, -8.37, -8.919], [-6.204, -4.196, -8.862], [-2.223, 0.016, -8.825], [-10.378, -12.454, -8.799], [-8.316, -8.271, -7.418], [-8.335, -4.156, -7.44], [-4.15, -8.4, -7.451], [-4.148, -4.278, -7.357], [-4.198, 0.046, -7.233], [-0.048, -0.006, -7.452], [-8.342, -6.22, -5.906], [-8.354, -2.079, -5.934], [-4.168, -6.345, -5.891], [-4.168, -2.135, -5.897], [-8.342, -10.345, -5.871], [-4.181, -10.459, -5.925], [-6.262, -10.436, -4.428], [-6.262, -6.262, -4.428], [-10.436, -10.436, -4.428], [-2.087, -6.262, -4.428], [-2.087, -2.087, -4.428], [-6.262, -2.087, -4.428], [-6.262, -8.349, -2.952], [-6.262, -4.174, -2.952], [-10.436, -8.349, -2.952], [-2.087, -4.174, -2.952], [-6.262, -12.524, -2.952], [-10.436, -12.524, -2.952], [0.0, 0.0, -1.476], [-4.174, -8.349, -1.476], [-4.174, 0.0, -1.476], [-8.349, -8.349, -1.476], [-8.349, -4.174, -1.476], [-4.174, -4.174, -1.476], [-4.174, -10.436, 0.0], [-4.174, -6.262, 0.0], [-8.349, -10.436, 0.0], [-8.349, -6.262, 0.0], [-8.349, -2.087, 0.0], [-4.174, -2.087, 0.0], [-6.262, -2.087, 1.476], [-10.436, -10.436, 1.476], [-2.087, -2.087, 1.476], [-6.262, -10.436, 1.476], [-6.262, -6.262, 1.476], [-2.087, -6.262, 1.476], [-10.436, -12.524, 2.952], [-10.436, -8.349, 2.952], [-6.262, -12.524, 2.952], [-6.262, -8.349, 2.952], [-6.262, -4.174, 2.952], [-2.087, -4.174, 2.952], [-4.174, -4.174, 4.428], [-4.174, 0.0, 4.428], [-8.349, -4.174, 4.428], [0.0, 0.0, 4.428], [-4.174, -8.349, 4.428], [-8.349, -8.349, 4.428], [-4.173, -2.091, 5.92], [-8.358, -10.443, 5.917], [-8.323, -2.079, 5.931], [-4.139, -10.44, 5.904], [-4.186, -6.267, 5.927], [-8.372, -6.259, 5.913], [-2.099, -6.229, 7.42], [-2.078, -2.111, 7.386], [-6.289, -6.261, 7.391], [-6.239, -2.118, 7.437], [-10.435, -10.498, 7.436], [-6.234, -10.353, 7.334], [-6.18, -12.454, 8.782], [-6.264, -4.215, 8.906], [-10.491, -8.374, 8.856], [-2.038, -4.141, 8.946], [-6.34, -8.332, 8.918], [-6.134, -0.083, 9.034], [-8.074, -11.871, 10.334], [-4.167, -3.897, 10.395], [-8.452, -8.888, 10.338], [-4.218, -8.306, 10.375], [-8.36, -0.216, 10.36], [-8.293, -4.631, 10.472], [-5.589, -0.738, 12.31], [-5.904, -10.261, 12.612], [-7.077, -2.866, 12.632], [-11.098, -11.026, 12.61], [-2.884, -1.038, 12.661], [-5.861, -6.082, 12.688], [-9.415, -8.105, 12.689], [-2.702, -5.386, 12.657], [-8.46, -10.624, 13.038], [-8.449, -5.718, 13.164], [-4.307, -3.254, 13.178], [-8.505, -0.658, 13.155], [-4.372, -8.18, 13.168], [-10.555, -9.436, 14.502], [-6.375, -11.921, 14.498], [-4.28, -10.724, 14.504], [-6.334, -4.421, 14.536], [-4.273, -5.708, 14.564], [-8.452, -3.199, 14.552], [-10.579, -6.956, 14.572], [-4.262, -0.649, 14.571], [-2.171, -2.049, 14.614], [-8.413, -8.208, 14.681], [-6.378, -9.412, 14.653], [-6.4, -6.979, 14.7], [-2.117, -4.387, 14.608], [-6.314, -1.898, 14.643], [-10.493, -11.967, 14.634], [-8.419, -10.694, 16.049], [-8.42, -5.684, 16.091], [-8.439, -0.677, 16.04], [-4.249, -8.212, 16.084], [-4.256, -3.203, 16.088], [-7.034, -8.197, 16.634], [-2.859, -5.714, 16.56], [-7.024, -3.187, 16.539], [-2.849, -0.686, 16.512], [-11.203, -10.708, 16.532], [-5.61, -5.7, 17.092], [-1.449, -3.199, 17.042], [-5.618, -0.683, 17.065], [-5.626, -10.711, 17.039], [-9.813, -8.2, 17.07], [-9.79, -5.702, 18.566], [-5.597, -3.203, 18.539], [-1.442, -0.692, 18.502], [-9.775, -10.704, 18.52], [-5.604, -8.202, 18.586], [-7.722, -4.481, 18.543], [-3.555, -1.976, 18.525], [-11.899, -11.98, 18.506], [-7.74, -9.459, 18.558], [-3.563, -6.972, 18.589], [-7.727, -6.925, 18.594], [-3.559, -4.437, 18.558], [-7.725, -1.927, 18.508], [-7.735, -11.93, 18.512], [-3.564, -9.419, 18.524], [-5.619, -5.71, 20.105], [-1.459, -3.204, 19.999], [-5.606, -0.692, 20.063], [-5.641, -10.712, 20.017], [-9.81, -8.186, 20.076], [-7.034, -8.202, 20.628], [-2.852, -5.703, 20.6], [-7.025, -3.197, 20.496], [-2.84, -0.699, 20.481], [-11.208, -10.704, 20.47], [-8.441, -5.724, 21.055], [-4.242, -3.192, 21.039], [-8.411, -0.689, 20.931], [-8.418, -10.71, 21.016], [-4.267, -8.178, 21.07]]}}], "notes_on_the_results": {"notes": ["in cell 1 the two interfaces together are rich in the semiconductor's anions, as the search could choose among a face's endings and add atoms; a real contact with fewer to draw on could have another barrier", "the search could add or remove atoms at the chemical potentials given, as if from a reservoir, and the interface energy includes what that gained; had the two crystals been their only source, with pure elements left over, the same cells would give 0.86 J/m², or less if those elements reacted in turn"]}, "run_times": ["structure search with the learned potential PET-MAD (194 atoms): 1,336 s on 16 vCPUs (AMD EPYC).", "r²SCAN relaxation in our DFT code (194 atoms): 346 s on 16 vCPUs (AMD EPYC).", "r²SCAN single point in our DFT code (194 atoms): 243 s on 60 vCPUs (AMD EPYC)."]}